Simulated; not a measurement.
{"formula": "NaNpH2Cl8", "space_group": "P-1", "property": "magnetic ground state among collinear orders", "method": {"name": "r²SCAN+rVV10", "program": "dft", "known_error": "On compounds of Ce, Yb and the actinides in our tests, it told rightly whether a magnet has a net moment or is an antiferromagnet in 29 of 41, and gave moments to 30 of 43 that have no magnetic order."}, "notes": ["The moments are spins alone, and a site's is that within a sphere whose radius is about 0.4 of its atom's shortest bond.", "A label such as Cl1 counts that element's sites, in the structure's order.", "The values with spin–orbit coupling rest on a further run, with no atom moved and the spins started along c. All the others leave it out. A small change in an actinide's spin doesn't show that the coupling matters little.", "The crystal's structure is within 0.1 Å of space group C2/m.", "A partly filled 5f shell has several states in r²SCAN, and a calculation can end in one that is up to 0.1 eV per atom above the lowest, with another gap and another ranking of the magnetic orders.", "The moments on neptunium are the spins alone, without the orbital moment, which opposes the spin and is usually as large or larger. The real moments on neptunium, and their order, may be quite different, or they may vanish.", "r²SCAN puts the filled 5f levels of neptunium too high and the empty ones too low, so the real gap may be much wider than r²SCAN's, as it was by 1.5 to 2 eV in our tests of three dioxides.", "With spin–orbit coupling a gap in r²SCAN+rVV10 is usually too narrow, so it needn't be nearer the real one than the gap without."], "caution": "Some of these results are doubtful; see the notes after them.", "structure": {"cell": {"a": 6.292, "b": 6.329, "c": 7.856, "alpha": 89.39, "beta": 89.36, "gamma": 73.65}, "sites": [["Na", "1a", 0, 0, 0], ["Np", "1b", 0, 0, 0.5], ["H", "2i", 0.2852, 0.2834, 0.1767], ["Cl", "2i", 0.2345, 0.7631, 0.2709], ["Cl", "2i", 0.2346, 0.7627, 0.729], ["Cl", "2i", 0.2462, 0.2474, 0.4913], ["Cl", "2i", 0.28, 0.2775, 0.0121]], "relaxed_in": "r²SCAN+rVV10", "starting_structure": "a calculated one from the Alexandria database"}, "values": {"magnetic_order": "ferromagnetic", "kind_of_order_is_decided_in_this_method": false, "net_moment_μB_per_formula_unit": 2.0, "magnetisation_T": 0.078, "site_moments_μB": {"Np": 2.14, "Cl1": -0.05, "Cl2": -0.04, "Cl3": -0.07}, "with_spin_orbit": {"sizes_of_spin_moments_μB": {"Np": 1.97}, "net_spin_moment_μB_per_formula_unit": 1.88}, "without_it_on_the_same_k_points": {"sizes_of_spin_moments_μB": {"Np": 2.14}, "net_spin_moment_μB_per_formula_unit": 2.0}}, "ground_state": {"method": "r²SCAN+rVV10", "program": "dft", "energy_above_hull_meV_per_atom": 15}, "notes_on_the_results": {"notes": ["The lowest orders that were compared lie within 1 meV per magnetic atom of each other, so in this method the crystal would order only below about 10 K, if at all, unless other pairs of spins couple more strongly.", "The crystal's relaxation moved far from the starting structure.", "The magnetic order is undecided, since the lowest states are too close to rank with confidence. One of them has opposed spins and no net moment, and the values are for another.", "This is the lowest state found from 13 collinear starts. With the two compared states relaxed and with the full k-points, the best other state, in which the share of Np–Np pairs that are opposed is all at 6.29 Å, none at 6.33 Å and all at 7.86 Å, lies 0.1 meV per Np higher. The gap depends on the order: in r²SCAN+rVV10 and on the same k-points, another state, with opposed spins and no net moment, has a gap that is 0.07 eV wider."]}}